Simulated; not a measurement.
{"formula": "Tl3FeF6", "space_group": "P2_1/c", "property": "relaxed structure and formation energy", "method": {"name": "r²SCAN+U (U = 2.5 eV on Fe)", "program": "our DFT code", "known_error": "On oxides and halides with a U in our tests, it missed measured formation enthalpies by 0.03 eV per atom and volumes by 1% on average. Its competing phases and elements may have used any of our builds. Put on one zero, their energies agreed within 0.13 meV per atom in nine of ten, but about one magnetic run in fifty ended in another state."}, "notes": ["A learned potential took the relaxation's first steps, and DFT finished it. No distortion of lower symmetry was looked for, except any that an order of spins or orbitals brings, so the crystal may be unstable against one.", "The values with spin–orbit coupling rest on a further run, with no atom moved and the spins started along c. All the others leave it out. In our tests on six compounds, our DFT code and VASP differed by 0.01 eV per atom on average in the coupling's effect on the formation energy.", "The hull is built from a list of measured and predicted phases of these elements, in the same method. Most of those were relaxed by a learned potential and then loosely by DFT, which in a few left the potential's cell as it was.", "The energies of the metals with a U, and of O₂, F₂ and Cl₂, each have a shift that is fitted to measured formation enthalpies.", "In our tests on fluorides of Cr and Co, the method favoured the metal's higher valence by about 0.2 eV per metal atom, which bears on the energy above the hull.", "A label such as Tl1 counts that element's sites, in the structure's order.", "The formation energy is relative to hcp Tl, Fe's fitted energy and F₂'s fitted energy.", "Its gap is called direct or indirect in the zone of the magnetic cell, which is twice as large as the crystal's primitive cell and folds its bands.", "In our tests on five chlorides and bromides, the gap in r²SCAN with a U was up to 1.5 eV too narrow. We have tested no fluoride, whose gap may be several eV too narrow.", "r²SCAN+U can choose the wrong magnetic order, or give one to a crystal that really has none."], "values": {"formation_energy_eV_per_atom": -2.249, "energy_above_hull_meV_per_atom": 0, "band_gap_eV": 3.15, "gap_is_direct": true, "least_direct_gap_eV": 3.15, "density_g_per_cm3": 7.19, "volume_Å3_per_atom": 18.08, "magnetic_order": "antiferromagnetic", "kind_of_order_is_decided_in_this_method": true, "net_moment_μB_per_formula_unit": 0.0, "formation_energy_with_spin_orbit_eV_per_atom": -2.191, "band_gap_with_spin_orbit_eV": 3.12, "dimensions_of_bonding": 3, "is_polar": false, "nearest_neighbours_Å": {"Fe–F": 1.95, "Tl–F": 2.69}, "neighbours": {"Tl1": "6 F (2 at 2.72, 2 at 2.73 and 2 at 2.77 Å) [TlF₆ octahedron, angles 74 to 106°]", "Tl2": "6 F at 2.69 to 2.86 Å [1 more F at 3.26 Å]", "Fe": "6 F at 1.95 Å [FeF₆ octahedron]", "F1": "1 Fe at 1.95 Å and 3 Tl (1 at 2.73, 1 at 2.78 and 1 at 2.84 Å)", "F2": "1 Fe at 1.95 Å and 3 Tl (1 at 2.77, 1 at 2.81 and 1 at 2.86 Å)", "F3": "1 Fe at 1.95 Å and 3 Tl (1 at 2.69, 1 at 2.72 and 1 at 2.79 Å)"}, "shortest_distances_of_other_pairs_Å": {"Tl–Fe": 3.61, "Tl–Tl": 3.7}, "lowest_mixture_of_other_formulas": [{"formula": "Tl2FeF5", "space_group": "C2/c", "share_of_atoms": 0.8, "formation_energy_eV_per_atom": -2.321, "structure_is_by_analogy": true}, {"formula": "TlF", "space_group": "Pbcm", "share_of_atoms": 0.2, "formation_energy_eV_per_atom": -1.893, "structure_is_from": "the Materials Project"}], "energy_above_that_mixture_meV_per_atom": -14}, "structure": {"cell": {"a": 6.825, "b": 5.936, "c": 11.443, "beta": 128.75}, "sites": [["Tl", "2a", 0, 0, 0], ["Tl", "4e", 0.252, 0.0127, 0.7575], ["Fe", "2d", 0.5, 0, 0.5], ["F", "4e", 0.2018, 0.549, 0.7934], ["F", "4e", 0.352, 0.6768, 0.0703], ["F", "4e", 0.3583, 0.2215, 0.0097]], "relaxed_in": "r²SCAN+U (U = 2.5 eV on Fe)", "before_relaxation": {"source": "a calculated one from the Alexandria database", "space_group": "P2_1/c", "cell": {"a": 6.798, "b": 6.185, "c": 11.267, "beta": 125.85}, "sites": [["Tl", "2a", 0, 0, 0], ["Tl", "4e", 0.2634, 0.0055, 0.7621], ["Fe", "2d", 0.5, 0, 0.5], ["F", "4e", 0.2097, 0.5409, 0.798], ["F", "4e", 0.3546, 0.684, 0.0731], ["F", "4e", 0.3588, 0.2375, 0.022]]}}, "notes_on_the_results": {"notes": ["Through its 6 F, Tl1 shares edges with 6 Tl, and corners with 6 Fe. Through its 6 F, Tl2 shares edges with 4 Tl and 2 Fe, and corners with 4 Tl (Tl–F–Tl 105 to 108°) and 2 Fe. Through its 6 F, Fe shares edges with 4 Tl, and corners with 10 Tl.", "Another structure of this formula, one from our own calculations in space group R-3, is level with the crystal, and has nearly the same volume.", "Occupations of the d shells' natural orbitals, out of 1 for each spin, with U = 2.5 eV on Fe: Fe, majority 1.00 × 2, 0.99 × 3 and minority 0.21 × 2, 0.08 × 3."]}, "run_times": {"relaxation_and_ground_state": ["The learned potential PET-OMat, first guess at the structure, which DFT may not use (20 atoms): 16 s on 4 vCPUs (Intel Xeon).", "Our DFT code, r²SCAN+U single point, 9 runs (20 atoms): from 15 s (18 k-points, light settings) to 41 s (24 k-points, spin-polarised) on 4 vCPUs (Intel Xeon), summing to 4.5 min.", "Our DFT code, r²SCAN+U single point, 6 runs (40 atoms, 12 k-points, spin-polarised, light settings): 9 to 24 s each on 16 vCPUs, summing to 1.8 min.", "Our DFT code, r²SCAN+U relaxation, 4 runs (spin-polarised): from 20 s to 39 s (both of those: 20 atoms, 120 k-points, 2 steps) on 16 vCPUs, summing to 1.9 min.", "Our DFT code, r²SCAN+U single point with band energies, 3 runs (40 atoms, spin-polarised): from 40 s (12 k-points, bands at 10 k-points) to 2.4 min (60 k-points, bands at 35 k-points) on 16 vCPUs, summing to 4.6 min.", "Our DFT code, r²SCAN+U+SOC single point with band energies (40 atoms, 12 k-points, bands at 10 k-points): 39 s on 16 vCPUs (AMD EPYC).", "Together these used 2.7 vCPU-hours."]}}